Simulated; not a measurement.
{"formula": "Mg2SeS", "space_group": "R-3m", "property": "point defect", "of": {"defect": "interstitial Mg"}, "method": {"name": "HSE06 supercell at one k-point, with the atoms held where r²SCAN left them after a search in PBEsol, and corrected for its size", "program": "VASP 6.6.1, with our DFT code for the band gap and the permittivities, and pydefect 0.10.1 for the correction"}, "notes": ["Charges from +2 to −4 were calculated, in a supercell of 48 atoms whose images lie 10.0 Å apart. There, at one mean-value k-point, away from Γ, VASP relaxed 15 defect structures with PBEsol, and then, with r²SCAN, the best at each charge that the defect held. A relaxation stops, often at its first step in the second functional, once it is predicted to gain under 4 meV more in the first or 8 meV in the second, and that gain is counted. One that runs out of steps may have up to 50 meV left. The size correction (after Kumagai and Oba) uses a static permittivity of 15.9 to 16.1 by axis.", "Only its likeliest places were calculated, so a lower one may have been missed. Only the nearest neighbours are listed, so longer bonds may be left out.", "The remaining notes are on the crystal's structure and ground state.", "The gap in r²SCAN is typically 20 to 30% too narrow, by our tests."], "caution": "Some of these results are doubtful; see the notes after them.", "structure": {"cell": {"a": 3.775, "c": 18.497}, "sites": [["Mg", "6c", 0, 0, 0.2469], ["Se", "3a", 0, 0, 0], ["S", "3b", 0, 0, 0.5]], "relaxed_in": "r²SCAN", "starting_structure": "a calculated one from the Alexandria database"}, "values": {"host_band_gap_eV": 2.89, "stable_charges": [2, 1, 0], "further_charges_may_be_stable": true, "transition_levels": [{"charges": "+2/+1", "above_valence_band_eV": null, "below_conduction_band_eV": null}, {"charges": "+1/0", "above_valence_band_eV": null, "below_conduction_band_eV": null}]}, "ground_state": {"method": "r²SCAN", "program": "our DFT code", "energy_above_hull_meV_per_atom": 19, "magnetic_order": "none"}, "notes_on_the_results": {"notes": ["VASP then ran HSE06 on five of the defect's structures and on the perfect cell, with the atoms held. Those are the states that were stable in r²SCAN or might become so, and the hybrid hasn't tested any other charge. The valence-band top is the perfect cell's highest level, moved by r²SCAN's step from its k-point to the true top, and the gap of 2.9 eV is HSE06's by our DFT code.", "A carrier is widely spread in the hybrid. In so small a cell its exchange with itself and the size correction then make its level too deep, so that isn't settled.", "As the Fermi level rises through the gap, the defect's charge goes from +2 to +1, then 0. (+2/+1) isn't settled, and came out 2.70 eV above the valence-band top and 0.20 eV below the conduction-band bottom. (+1/0) isn't settled: at a charge of 0, a further electron may well be held like the one before it, but this method can't show by how much. It isn't known whether the defect can turn negative.", "Counting from the valence-band top, the study from r²SCAN's energies, in the same gap, has (+2/+1) at 2.70 eV; (+1/0) not settled.", "At a charge of +2, it has 1 S at 2.31 Å, 3 Se at 2.38 Å and 3 Mg at 2.78 Å. At a charge of +1, with one unpaired electron, it has 1 S at 2.36 Å, 3 Se at 2.40 to 2.42 Å and 4 Mg at 2.75 to 2.80 Å.", "At a charge of +1 a carrier has a wide orbital, which in so small a cell gains up to 0.14 eV too much by exchange with itself, so it may be bound that much less.", "These further numbers aren't settled. By HSE06's own states, at +2, +1, 0 and −1, (+1/0) lies 0.05 eV inside the conduction band. The energy of so spread an electron depends on the cell. At its one k-point, the perfect crystal's lowest empty level lies 0.61 eV above the conduction-band bottom, and the electron gains up to 0.14 eV by exchange with itself.", "HSE06 often makes so wide a gap too narrow, by a few tenths of an eV or, in the widest, by over 2 eV, so levels may lie further from one edge or both than is given, and one just inside the true gap may be missed."], "on_the_method": {"known_error": "This sort of defect wasn't checked systematically, but donors' levels deeper than 0.1 eV were 0.3 eV from measured ones on average, and anion vacancies' 0.5 eV."}}, "run_times": {"this_property": ["Our DFT code, r²SCAN single point (4 atoms, 108 k-points): 4 s on 4 vCPUs (Intel Xeon).", "Our DFT code, HSE06 single point (4 atoms, 108 k-points): 10 s on 16 vCPUs (Intel Xeon).", "Our DFT code, r²SCAN single point with band energies (4 atoms, 256 k-points, bands at 4 k-points): 6 s on 4 vCPUs (Intel Xeon).", "Our DFT code, r²SCAN DFPT Γ-point phonons, permittivity and Born charges with their ground state (4 atoms, 108 k-points, further k-points of its own for the field's response): 18 s on 4 vCPUs (AMD EPYC).", "pydefect, finite-size charge corrections, 22 runs: 2 to 3 s each on 4 vCPUs (AMD EPYC), summing to 56 s.", "Its runs, timed or not, include those on the perfect crystal, and the semilocal search for the defect's structures."]}}